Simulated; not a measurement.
{"formula": "Ba2Au3Sn", "space_group": "Imm2", "property": "electric field gradients and quadrupole couplings", "method": {"name": "r²SCAN", "program": "dft", "known_error": "These runs use's own PAW data, which differ from the ground state's."}, "notes": ["The gradients are for atoms at rest. Vzz is the tensor's principal value of largest size. A coupling is the size of eQVzz/h, for the isotope's tabulated quadrupole moment Q (Stone, IAEA, INDC(NDS)-0833, 2021). A site's number counts its element's sites in the structure's order.", "Spin–orbit coupling is left out, which can move the gradients at and beside Au and Sn. In our tests it moved some heavy elements' by next to nothing, and Bi's in Bi₂Se₃ by over half."], "caution": "Some of these results are doubtful; see the notes after them.", "structure": {"cell": {"a": 4.722, "b": 4.663, "c": 16.603}, "sites": [["Ba", "2a", 0, 0, 0], ["Ba", "2b", 0, 0.5, 0.2372], ["Au", "2a", 0, 0, 0.4075], ["Au", "2a", 0, 0, 0.5751], ["Au", "2b", 0, 0.5, 0.6666], ["Sn", "2b", 0, 0.5, 0.8338]], "relaxed_in": "r²SCAN", "starting_structure": "a calculated one from the Alexandria database"}, "values": {"sites": {"Ba1": {"Vzz_1e21_V_per_m2": 1.88, "asymmetry": 0.17, "isotope": "137Ba", "quadrupole_coupling_size_MHz": 10.8, "highest_NQR_line_MHz": 5.41}, "Ba2": {"Vzz_1e21_V_per_m2": -4.45, "asymmetry": 0.31, "isotope": "137Ba", "quadrupole_coupling_size_MHz": 25.4, "highest_NQR_line_MHz": 12.9}, "Au1": {"Vzz_1e21_V_per_m2": 34.0, "asymmetry": 0.87, "Vzz_axis": "along b", "isotope": "197Au", "quadrupole_coupling_size_MHz": 450, "highest_NQR_line_MHz": 252}, "Au2": {"Vzz_1e21_V_per_m2": 31.1, "asymmetry": 0.1, "Vzz_axis": "along a", "isotope": "197Au", "quadrupole_coupling_size_MHz": 412, "highest_NQR_line_MHz": 206}, "Au3": {"Vzz_1e21_V_per_m2": 33.6, "asymmetry": 0.59, "Vzz_axis": "along a", "isotope": "197Au", "quadrupole_coupling_size_MHz": 444, "highest_NQR_line_MHz": 235}, "Sn": {"Vzz_1e21_V_per_m2": -6.97, "asymmetry": 0.58}}}, "ground_state": {"method": "r²SCAN", "program": "dft", "energy_above_hull_meV_per_atom": 53, "magnetic_order": "none"}, "notes_on_the_results": {"notes": ["By Löwdin's projections in the DFT code, Au1's d orbitals hold 9.69 electrons, and dxy + dx²−y² − (dxz + dyz)/2 − dz² is −0.05, with z along the axis of Vzz; Au2's d orbitals hold 9.75 electrons, and dxy + dx²−y² − (dxz + dyz)/2 − dz² is −0.01, with z along the axis of Vzz; Au3's d orbitals hold 9.72 electrons, and dxy + dx²−y² − (dxz + dyz)/2 − dz² is −0.01, with z along the axis of Vzz. These counts move charge from anions to cations, so they compare only between sites with like neighbours, and to about 0.03 electron. A positive imbalance makes Vzz more positive, but uneven p orbitals, which aren't counted, often outweigh it.", "The gradient at Au1, Au2 and Au3 is less sure than the known error says. Those of linear gold(I) were 11 to 38% too small, and those of square-planar gold(III) up to 1.9 mm/s off, most of all where the measured one is near zero.", "At Ba1, Ba2 and Sn, a coarser mesh of k-points may change the gradient by up to a quarter, or by 0.04 × 10²¹ V/m² where it is small.", "Where the asymmetry is near 1, Vzz's sign and axis say little.", "The remaining notes are on the crystal's structure and ground state.", "Another structure of this formula, one from Alexandria in space group Pmm2, lies 12 meV per atom below the crystal."]}, "run_times": {"this_property": ["r²SCAN single point with electric field gradients (6 atoms, 2,352 k-points): 2.6 min on 4 vCPUs (Intel Xeon).", "r²SCAN single point with electric field gradients on a coarser k-mesh as a check (6 atoms, 1,125 k-points): 80 s on 4 vCPUs (Intel Xeon).", "r²SCAN single point (6 atoms, 512 k-points): 49 s on 4 vCPUs (AMD EPYC).", "Together these used 19 vCPU-minutes."]}}